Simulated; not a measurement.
{"formula": "Sr6Ti3MoO14", "space_group": "Pmm2", "property": "phonon spectrum", "method": {"name": "harmonic phonons by finite displacements in r²SCAN+U", "program": "The DFT code for the forces and phonopy 4.13 for the interpolation, with our own scripts for the force constants and sums", "known_error": "Our tests against measurement had no spectrum whose electrons changed their state."}, "notes": ["Wavevectors q are in the reciprocal axes of the conventional cell.", "The remaining notes are on the crystal's structure and ground state.", "r²SCAN+U can choose the wrong magnetic order, or give one to a crystal that really has none.", "With a U, an order of the d orbitals can distort a crystal far more than it really does."], "caution": "Some of these results are doubtful; see the notes after them.", "structure": {"cell": {"a": 3.903, "b": 3.94, "c": 20.499}, "sites": [["Sr", "1a", 0, 0, 0], ["Sr", "1a", 0, 0, 0.1816], ["Sr", "1a", 0, 0, 0.3758], ["Sr", "1d", 0.5, 0.5, 0.5049], ["Sr", "1d", 0.5, 0.5, 0.6875], ["Sr", "1d", 0.5, 0.5, 0.8701], ["Ti", "1a", 0, 0, 0.5909], ["Ti", "1a", 0, 0, 0.7842], ["Ti", "1d", 0.5, 0.5, 0.0865], ["Mo", "1d", 0.5, 0.5, 0.284], ["O", "1a", 0, 0, 0.4958], ["O", "1a", 0, 0, 0.6877], ["O", "1a", 0, 0, 0.8795], ["O", "1b", 0, 0.5, 0.0881], ["O", "1b", 0, 0.5, 0.2834], ["O", "1b", 0, 0.5, 0.5924], ["O", "1b", 0, 0.5, 0.7829], ["O", "1c", 0.5, 0, 0.0876], ["O", "1c", 0.5, 0, 0.2834], ["O", "1c", 0.5, 0, 0.5924], ["O", "1c", 0.5, 0, 0.783], ["O", "1d", 0.5, 0.5, 0.1825], ["O", "1d", 0.5, 0.5, 0.3857], ["O", "1d", 0.5, 0.5, 0.9912]], "relaxed_in": "r²SCAN+U (U = 1.4 eV on Ti and 2.7 eV on Mo)", "starting_structure": "a guess, made by putting other elements into another crystal's structure, and relaxing or resizing it with learned potentials"}, "values": {"has_imaginary_modes": null, "highest_frequency_cm-1": null, "mean_frequency_cm-1": null, "zero_point_energy_meV_per_atom": null, "vibrational_entropy_J_per_K_mol_atoms": null, "isochoric_heat_capacity_J_per_K_mol_atoms": null}, "ground_state": {"method": "r²SCAN+U", "program": "dft", "energy_above_hull_meV_per_atom": 7, "magnetic_order": "antiferromagnetic", "kind_of_order_is_decided_in_this_method": false}, "notes_on_the_results": {"notes": ["Those differ slightly, which adds to the error of any difference between the runs, and can by itself fail a check.", "The spectrum isn't settled, since shifts of the atoms by about 0.003 Å changed the energy or the moments by more than harmonic forces allow.", "So the following numbers, which the forces give all the same, don't count as values. They may be far off, and show neither that the crystal is stable nor that it would distort. They were found by frozen waves at 8 distinct wavevectors, interpolated by phonopy from a superlattice that is at least 7 Å across. The lowest mode is 591i cm⁻¹ at q = (1/2, 1/2, 0).", "At Γ the optical modes are at 50, 51, 62, 63, 83, 85, 87, 96, 101, 103, 105, 108, 118, 119, 124, 128, 146, 154, 157, 158, 168, 170, 171, 173, 181, 182, 188, 191, 193, 197, 205, 222, 223, 227, 233, 243, 250, 254, 254, 256, 260, 283, 291, 291, 296, 299, 301, 308, 312, 323, 349, 392, 441, 483, 498, 504, 511, 525, 526, 526, 540, 540, 600, 623, 665, 669, 682, 683 and 720 cm⁻¹. The whole spectrum's top is 1076 cm⁻¹.", "On the zone's boundary, where a wave doubles the cell, the lowest mode at each point is 591i cm⁻¹ at q = (1/2, 1/2, 0), 567i cm⁻¹ at q = (1/2, 1/2, 1/2), 359i cm⁻¹ at q = (1/2, 0, 0), 265i cm⁻¹ at q = (1/2, 0, 1/2), 30 cm⁻¹ at q = (0, 0, 1/2), 70 cm⁻¹ at q = (0, 1/2, 1/2) and 70 cm⁻¹ at q = (0, 1/2, 0).", "With every imaginary mode, which is 1.3% of all, taken as a real one of the same size, the sums over the zone give a mean frequency of 302 cm⁻¹, a zero-point energy of 56.2 meV per atom, and at 298 K an entropy of 23.1 and a heat capacity of 20.4 J/(K·mol of atoms).", "The remaining notes are on the crystal's structure and ground state.", "The crystal's structure is within 0.1 Å of space group P4mm.", "The crystal's relaxation began in space group P4mm with 24 atoms in the primitive cell, and didn't keep that symmetry.", "The magnetic order is undecided, since the states that were compared may fill their orbitals differently.", "The ground state's Fermi level lies about 1.2 eV above a gap of about 0.8 eV, with 4 electrons between them for every 48 atoms.", "The crystal comes out as a metal with its U, which suits insulators: a U favours moments, and an order of charges or orbitals that would open a gap can be missed."]}, "run_times": {"this_property": ["r²SCAN+U single point, 135 runs (spin-polarised): from 2.6 min (48 atoms, 96 k-points) to 17 min (96 atoms, 48 k-points) on 16 vCPUs (AMD EPYC), summing to 13 h.", "r²SCAN+U single point (96 atoms, 48 k-points, spin-polarised): 10 min on 32 vCPUs (AMD EPYC).", "r²SCAN+U single point, 75 runs (96 atoms, 48 k-points, spin-polarised): 17 to 99 min each on 32 vCPUs (AMD EPYC), summing to 47 h.", "r²SCAN+U single point, with its SCF unconverged, 6 runs (96 atoms, 48 k-points, spin-polarised): 58 to 69 min each on 32 vCPUs, summing to 6.4 h.", "phonopy, phonon spectrum and thermal properties from given force constants (24 atoms): 2 s on 4 vCPUs (AMD EPYC).", "Together these used 1918 vCPU-hours."]}}